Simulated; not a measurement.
{"formula": "Mn2Fe", "space_group": "Cmcm", "property": "magnetic ground state among collinear orders", "method": {"name": "r²SCAN", "program": "dft", "known_error": "On metals of V to Ni other than oxides and halides in our tests, it told rightly whether a magnet has a net moment or is an antiferromagnet in 82 of 96, made strong magnets' net moments 14% too large on average, and gave moments to 13 of 22 that have no magnetic order. Its competing phases and elements may have used any of our builds. Put on one zero, their energies agreed within 0.13 meV per atom in nine of ten, but about one magnetic run in fifty ended in another state."}, "notes": ["The moments are spins alone, and a site's is that within a sphere whose radius is about 0.4 of its atom's shortest bond.", "A label such as Mn1 counts that element's sites, in the structure's order.", "Moments that are too large can reverse the polarisation's sign, as they do in iron.", "r²SCAN puts the magnetic metals Cr, Fe and Co too low in energy beside many of their compounds, so one that has been made can seem unstable, most of all where that element is among its competing phases.", "In our tests r²SCAN made most magnetic metals' net moments too large, a few by over half. A weak moment can be several times too large, and even a large one may not be real.", "r²SCAN's large moments on Mn made several metals' volumes over 5% too large in our tests."], "caution": "Some of these results are doubtful; see the notes after them.", "structure": {"cell": {"a": 2.682, "b": 13.938, "c": 4.349}, "sites": [["Mn", "4c", 0, 0.0603, 0.25], ["Mn", "4c", 0, 0.388, 0.25], ["Fe", "4c", 0, 0.7309, 0.25]], "relaxed_in": "r²SCAN", "starting_structure": "a calculated one from the Alexandria database"}, "values": {"magnetic_order": "ferrimagnetic", "kind_of_order_is_decided_in_this_method": true, "net_moment_μB_per_formula_unit": 2.45, "magnetisation_T": 0.7, "site_moments_μB": {"Mn1": -3.77, "Mn2": 3.42, "Fe": 2.92}, "spin_polarisation_at_fermi_level_percent": -25, "list_of_orders": [{"order": "the ground state's order (spins opposed in none of the Fe–Mn2 pairs at 2.57 Å, all of the Mn1–Mn2 pairs at 2.65 Å, none of the Fe–Mn2 pairs at 2.73 Å and none of the Mn1–Mn1 pairs at 2.75 Å)", "energy_meV_per_magnetic_atom": 0}, {"order": "spins opposed in all of the Fe–Mn2 pairs at 2.57 Å, all of the Mn1–Mn2 pairs at 2.65 Å, all of the Fe–Mn2 pairs at 2.73 Å and none of the Mn1–Mn1 pairs at 2.75 Å", "energy_meV_per_magnetic_atom": 42}, {"order": "spins opposed in half of the Fe–Mn2 pairs at 2.57 Å, half of the Mn1–Mn2 pairs at 2.65 Å, none of the Fe–Mn2 pairs at 2.73 Å and all of the Mn1–Mn1 pairs at 2.75 Å", "energy_meV_per_magnetic_atom": 68}, {"order": "Fe opposed to Mn (spins opposed in all of the Fe–Mn2 pairs at 2.57 Å, none of the Mn1–Mn2 pairs at 2.65 Å, all of the Fe–Mn2 pairs at 2.73 Å and none of the Mn1–Mn1 pairs at 2.75 Å)", "energy_meV_per_magnetic_atom": 200}]}, "ground_state": {"method": "r²SCAN", "program": "dft", "energy_above_hull_meV_per_atom": 100}, "notes_on_the_results": {"notes": ["By their coarse meshes of k-points, the list's energies can be several meV off.", "The polarisation is averaged over about 0.1 eV, and is negative since it favours the minority spin.", "Another structure of this formula, one from Alexandria in space group I4/mmm, lies 50 meV per atom below the crystal.", "Spins are parallel out to 2.61 Å, and opposed in all of the Mn1–Mn2 pairs at 2.65 Å and in none of the Fe–Fe pairs at 2.68 Å.", "This is the lowest state found from 48 collinear starts. The list's distances and energies, per Mn or Fe atom, are from rougher runs with fewer k-points, on the structure relaxed from parallel spins. Some spins of a parallel start turned over by themselves, so there is no relaxed parallel state to compare with. The list leaves out further states, from +69 up."]}}